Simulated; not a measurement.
{"formula": "CsCuNpTe3", "space_group": "Cmcm", "property": "electric field gradients and quadrupole couplings", "method": {"name": "r²SCAN+rVV10", "program": "dft", "known_error": "In our tests on 74 crystals, none a known magnet or with a U, 83 quadrupole couplings lay typically 10% from the measured ones, but small ones can be far off, and in four salts with nearly degenerate d orbitals Fe's Mössbauer splittings were mostly 1.6 to 3 times too large."}, "notes": ["The gradients are for atoms at rest. Vzz is the tensor's principal value of largest size. A coupling is the size of eQVzz/h, for the isotope's tabulated quadrupole moment Q (Stone, IAEA, INDC(NDS)-0833, 2021). A site's number counts its element's sites in the structure's order.", "Spin–orbit coupling is left out, which can move the gradients at and beside Np and Te. In our tests it moved some heavy elements' by next to nothing, and Bi's in Bi₂Se₃ by over half.", "The gradients are those of the magnetic state, whose order, uneven filling of the orbitals or slight distortion can give a site a gradient or an asymmetry that the structure's symmetry forbids. Where it makes a site's atoms differ, the largest is given. An NQR line leaves out the hyperfine field of that order, which would split it.", "The remaining notes are on the crystal's structure and ground state.", "A partly filled 5f shell has several states in r²SCAN, and a calculation can end in one that is up to 0.1 eV per atom above the lowest, with another gap and another ranking of the magnetic orders.", "The ground state's moments on neptunium are the spins alone, without the orbital moments that spin–orbit coupling brings. The real moments on neptunium, and their order, may be quite different, or they may vanish.", "With moments on an open 5f shell, the gap in r²SCAN+rVV10 was typically one to two thirds of HSE06's in our tests, both without spin–orbit coupling, which may narrow them.", "r²SCAN+rVV10 can choose the wrong magnetic order, or give one to a crystal that really has none."], "caution": "The crystal's structure or ground state is in some doubt; see the notes after the results.", "structure": {"cell": {"a": 4.357, "b": 16.632, "c": 11.431}, "sites": [["Cs", "4c", 0, 0.2578, 0.25], ["Cu", "4c", 0, 0.5351, 0.25], ["Np", "4a", 0, 0, 0], ["Te", "4c", 0, 0.9434, 0.25], ["Te", "8f", 0, 0.3776, 0.56]], "relaxed_in": "r²SCAN+rVV10", "starting_structure": "a calculated one from the Open Quantum Materials Database"}, "values": {"sites": {"Cs": {"Vzz_1e21_V_per_m2": 4.03, "asymmetry": 0.72, "isotope": "133Cs", "quadrupole_coupling_size_MHz": 0.334, "highest_NQR_line_MHz": 0.068}, "Cu": {"Vzz_1e21_V_per_m2": -0.37, "asymmetry": 0.11, "Vzz_axis": "along a", "isotope": "63Cu", "quadrupole_coupling_size_MHz": 1.99, "highest_NQR_line_MHz": 0.996}, "Np": {"Vzz_1e21_V_per_m2": null}, "Te1": {"Vzz_1e21_V_per_m2": 13.1, "asymmetry": 0.29}, "Te2": {"Vzz_1e21_V_per_m2": 13.9, "asymmetry": 0.14}}}, "ground_state": {"method": "r²SCAN+rVV10", "program": "dft", "energy_above_hull_meV_per_atom": 0, "magnetic_order": "antiferromagnetic"}, "notes_on_the_results": {"notes": ["In 10²¹ V/m², Vzz comes out as +5.44 (asymmetry 0.01) at Np. That isn't given as a value, since the f shell may be partly filled, and this calculation can't be relied on for which of its orbitals are filled.", "By Löwdin's projections, Cu's d orbitals hold 9.78 electrons, and dxy + dx²−y² − (dxz + dyz)/2 − dz² is −0.02, with z along the axis of Vzz. These counts move charge from anions to cations, so they compare only between sites with like neighbours, and to about 0.03 electron. A positive imbalance makes Vzz more positive, but uneven p orbitals, which aren't counted, often outweigh it.", "The remaining notes are on the crystal's structure and ground state.", "The ground state's band edges weren't searched for again with spin–orbit coupling, so its gap with that may be too wide."]}, "run_times": {"this_property": ["r²SCAN+rVV10 single point with electric field gradients (24 atoms, 60 k-points, spin-polarised): 3.0 min on 16 vCPUs (Intel Xeon).", "r²SCAN+rVV10 single point (24 atoms, 60 k-points, spin-polarised): 2.4 min on 16 vCPUs (AMD EPYC).", "Together these used 86 vCPU-minutes."]}}